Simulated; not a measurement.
{"formula": "W", "space_group": "Im-3m", "property": "relaxed structure and ground state", "method": {"name": "BLYP", "program": "dft", "in_general": "The crystal is relaxed with density functional theory in a plane-wave PAW code, using BLYP, a GGA functional, with spin. DFT starts from a learned potential's guess (PET-MAD or PET-OMat) where that lies near the starting structure, and from the starting structure too where the guess goes far. A few collinear magnetic orders are tried wherever a moment survives, and the relaxation keeps the starting symmetry unless such an order lowers it. All this is at 0 K, for perfectly ordered crystals, without zero-point energy, spin–orbit coupling, a Hubbard U or long-range dispersion forces."}, "structure": {"cell": {"a": 3.22}, "sites": [["W", "2a", 0, 0, 0]], "relaxed_in": "BLYP", "starting_structure": "a measured one from the Crystallography Open Database", "before_relaxation": {"space_group": "Im-3m", "cell": {"a": 3.165}, "sites": [["W", "2a", 0, 0, 0]]}}, "values": {"volume_Å3_per_atom": 16.69, "density_g_per_cm3": 18.29, "formation_energy_eV_per_atom": 0.0, "band_gap_eV": 0.0, "magnetic_order": "none"}, "measured": ["Measured at 298 K: a = 3.165 Å (Dubrovinsky and Saxena, Physics and Chemistry of Minerals, 1997; COD 9006486). The relaxed volume is 5.3% larger."], "notes_on_the_results": {"notes": ["Relaxed W: space group Im-3m, 1 atom in the primitive cell, 16.69 Å³ per atom, 18.29 g/cm³", "Neighbours: W has 14 W (8 at 2.79 and 6 at 3.22 Å).", "Formation energy: 0.000 eV per atom, from bcc W (space group Im-3m).", "Magnetism: no moments. No lower state came from starting with parallel spins.", "Band gap (BLYP): none, so it is a metal. The density of states at the Fermi level, averaged over about 0.1 eV, is 0.47 per eV per atom."]}, "run_times": {"this_calculation": ["BLYP single point, 3 runs (1 atom): from 1 s (15×15×15 k-mesh, light settings) to 3 s (9×9×9 k-mesh, spin-polarised) on 4 vCPUs, summing to 6 s.", "BLYP relaxation, 2 runs (1 atom): 3 s (18×18×18 k-mesh, 5 steps) and 4 s (24×24×24 k-mesh, 4 steps) on 4 vCPUs (AMD EPYC).", "BLYP single point with band energies (1 atom, 14×14×14 k-mesh, bands at 376 k-points): 1 s on 4 vCPUs (AMD EPYC).", "Together these used 56 vCPU-seconds."]}}